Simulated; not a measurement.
{"formula": "CaZrO3", "space_group": "R3c", "property": "pair of antisites", "of": {"defect": "Ca and Zr on each other's sites", "charge": 0}, "method": {"name": "r²SCAN supercell, relaxed in a fixed cell", "program": "dft", "known_error": "It wasn't checked against measurement; in our tests larger cells changed it by up to 0.52 eV, and may change it by more where the two atoms aren't neighbours or leave their sites."}, "notes": ["Two nearby atoms of unlike elements, from among Ca and Zr, were exchanged in a supercell of 80 atoms that repeats every 11.3 Å, and all atoms were relaxed in the fixed cell.", "Only the neutral defect was calculated, though in a crystal with a gap a charged one may cost less.", "The remaining notes are on the crystal's structure and ground state.", "The gap in r²SCAN is typically 20 to 30% too narrow, by our tests."], "structure": {"cell": {"a": 5.653, "c": 14.361}, "sites": [["Ca", "6a", 0, 0, 0], ["Zr", "6a", 0, 0, 0.2253], ["O", "18b", 0.075, 0.3481, 0.2942]], "relaxed_in": "r²SCAN", "starting_structure": "a calculated one from the Open Quantum Materials Database"}, "values": {"energy_to_exchange_two_nearby_atoms_eV": 1.63}, "ground_state": {"method": "r²SCAN", "program": "dft", "energy_above_hull_meV_per_atom": 12, "magnetic_order": "none"}, "notes_on_the_results": {"notes": ["The cheapest pair is Ca–Zr (3.23 Å), whose exchange takes 1.63 eV.", "The mean distance to the atoms that were nearest to each site goes from 2.40 to 2.14 Å with Zr on Ca's site (6 O) and from 2.11 to 2.29 Å with Ca on Zr's site (6 O, which end at 2.20 to 2.39 Å). The distances that shorten by 0.4 Å or more, to under 3.6 Å, are 3 O–O from 3.93 to 3.44 Å.", "The crystal's gap in r²SCAN is 4.98 eV, and the swap leaves no level deep in it, and no free electrons or holes. Its empty levels lie down to about 0.1 eV under the conduction band, and its filled levels lie up to about 0.1 eV above the valence band.", "A learned potential (PET-OMat) gave DFT its first guesses, and found no other low minimum by pushing the atoms around this pair, leaving aside any in which it goes back. Also relaxed: Ca–Zr (3.37 Å), at the same energy; Ca–Zr (3.61 Å), 0.11 eV higher.", "The remaining notes are on the crystal's structure and ground state.", "The crystal lies 12 meV per atom above another structure of this formula, a measured one (COD 1532747) in space group Pnma."]}, "run_times": {"this_property": ["The learned potential PET-OMat, relaxations of a supercell with an antisite pair (80 atoms, 3 defect positions): 55 s on 16 vCPUs (AMD EPYC).", "r²SCAN relaxation in a fixed cell, 4 runs (80 atoms, 9 k-points): from 29 s to 70 s (both of those: 4 steps) on 16 vCPUs (Intel Xeon), summing to 2.8 min.", "r²SCAN single point, 9 runs (80 atoms): from 24 s (16 k-points) to 89 s (9 k-points, spin-polarised) on 16 vCPUs (Intel Xeon), summing to 7.7 min.", "r²SCAN single point, 2 runs (10 atoms): 7 s (72 k-points) and 8 s (128 k-points) on 4 vCPUs (Intel Xeon).", "Together these used 3.1 vCPU-hours.", "Its runs, timed or not, include those on the perfect crystal."]}}